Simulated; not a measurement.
{"formula": "Y2Sc2Sn2C", "space_group": "I4/mmm", "property": "plasma frequency and Fermi velocity", "method": {"name": "r²SCAN", "program": "The DFT code and BoltzTraP2 26.3.1", "known_error": "In our tests on 28 metals, its plasma frequencies missed the measured ones by 13% in the median and were mostly too high, most of all in the magnets Fe and FeSn, at 1.7 and 2.6 times the measured."}, "notes": ["BoltzTraP2 interpolated the bands from 16422 irreducible k-points. The sums over the Fermi surface are at 300 K, without spin–orbit coupling. The plasma frequency is Drude's, unscreened. All electrons are taken to have one mean free path λ, which isn't calculated. Correlations that make electrons heavier are left out."], "caution": "Some of these results are doubtful; see the notes after them.", "values": {"plasma_frequency_eV": 0.83, "rms_fermi_velocity_1e5_m_per_s": 4.18, "resistivity_times_mean_free_path_1e-16_ohm_m2": 327, "lowest_plasma_frequency_eV": 0.67, "highest_plasma_frequency_eV": 1.07, "resistivity_times_mean_free_path_along_best_axis_1e-16_ohm_m2": 215, "resistivity_times_mean_free_path_along_worst_axis_1e-16_ohm_m2": 444}, "structure": {"cell": {"a": 4.529, "c": 15.731}, "sites": [["Y", "4e", 0, 0, 0.1589], ["Sc", "4c", 0, 0.5, 0], ["Sn", "4e", 0, 0, 0.3642], ["C", "2a", 0, 0, 0]], "relaxed_in": "r²SCAN", "starting_structure": "a calculated one from the Alexandria database"}, "ground_state": {"method": "r²SCAN", "program": "dft", "energy_above_hull_meV_per_atom": 0, "magnetic_order": "none"}, "notes_on_the_results": {"notes": ["The plasma frequency is 0.67 eV in the ab plane and 1.07 along c, with a root mean square of 0.83. On their own k-mesh, these sums have 0.035 states per eV and atom at the Fermi level.", "The resistivity times λ is 444 × 10⁻¹⁶ Ω m² in the ab plane and 215 along c, with a harmonic mean of 327.", "In this method it has few carriers, whose number rests on a slight overlap of the bands, so these figures are only rough.", "The remaining notes are on the crystal's structure and ground state.", "The ground state's bands, in r²SCAN, touch or overlap only slightly, and that functional can close a real gap."]}, "run_times": {"this_property": ["r²SCAN single point with band energies, 2 runs (7 atoms, 288 k-points): 14 s (bands at 60 k-points) and 16 s (bands at 117 k-points) on 4 vCPUs (AMD EPYC).", "r²SCAN single point with band energies, 17 runs (7 atoms, 288 k-points): from 9 s (bands at 320 k-points) to 48 s (bands at 2,737 k-points) on 16 vCPUs (AMD EPYC), summing to 5.9 min.", "BoltzTraP2, band interpolation and Boltzmann transport, 5 runs (7 atoms, 6 bands): from 3 s (60 irreducible k-points) to 30 s (2,044 irreducible k-points) on 4 vCPUs (Intel Xeon), summing to 46 s.", "BoltzTraP2, band interpolation and Boltzmann transport, 2 runs (7 atoms, 6 bands): 2.6 min (5,397 irreducible k-points) and 28 min (16,422 irreducible k-points) on 32 vCPUs.", "Together these used 18 vCPU-hours."]}}